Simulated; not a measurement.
{"formula": "Ca2Bi10O17", "space_group": "Cm", "property": "Bader charges", "method": {"name": "r²SCAN+rVV10, with Bader's analysis of the density", "program": "our DFT code", "known_error": "In our tests on over 100 crystals, our DFT code's and VASP's mean charges of an element differed by 0.01 e in the median, and by about 0.3 e at most, in perchlorates, where our DFT code's match a calculation with all the electrons."}, "notes": ["Sites are numbered by element in the order of the structure's list, and are given only where an element's atoms differ by 0.05 e or more.", "A Bader charge is not an oxidation state: in a salt it's usually smaller, and in an alloy it also counts how the atoms share the space.", "Our own script averages the atoms' charges, and gives any maximum of the density on a bond between two like atoms of a non-metal or metalloid to those atoms.", "The values leave out spin–orbit coupling.", "The remaining notes are on the crystal's structure and ground state.", "Without spin–orbit coupling, a wide gap in r²SCAN+rVV10 of an oxide of Bi is typically within about 10% of the measured edge of absorption.", "With spin–orbit coupling a gap in r²SCAN+rVV10 is usually too narrow, so it needn't be nearer the real one than the gap without."], "caution": "The crystal's structure or ground state is in some doubt; see the notes after the results.", "values": {"mean_charges_e": {"Ca": 1.63, "Bi": 1.82, "O": -1.26}, "charges_of_unlike_sites_e": {"Bi1": 1.84, "Bi2": 1.8, "Bi3": 1.77, "Bi4": 1.74, "Bi5": 1.74, "Bi6": 1.95, "Bi7": 1.84, "O1": -1.33, "O2": -1.26, "O3": -1.25, "O4": -1.28, "O5": -1.28, "O6": -1.27, "O7": -1.25, "O8": -1.26, "O9": -1.25, "O10": -1.27, "O11": -1.25, "O12": -1.26, "O13": -1.25}, "mean_basin_volumes_Å3": {"Ca": 12.4, "Bi": 22.2, "O": 15.5}}, "structure": {"cell": {"a": 13.842, "b": 7.712, "c": 9.549, "beta": 90.42}, "sites": [["Ca", "2a", 0.0041, 0, -0.0034], ["Ca", "2a", 0.5, 0, 0], ["Bi", "2a", 0.1682, 0, 0.6931], ["Bi", "2a", 0.3143, 0, 0.3411], ["Bi", "2a", 0.6632, 0, 0.7004], ["Bi", "2a", 0.8454, 0, 0.335], ["Bi", "4b", 0.0705, 0.2684, 0.3303], ["Bi", "4b", 0.2611, 0.2458, 0.0017], ["Bi", "4b", 0.4098, 0.2339, 0.6884], ["O", "2a", 0.0165, 0, 0.7522], ["O", "2a", 0.0976, 0, 0.3652], ["O", "2a", 0.1895, 0, 0.9141], ["O", "2a", 0.3376, 0, 0.6064], ["O", "2a", 0.3334, 0, 0.1197], ["O", "2a", 0.5052, 0, 0.7373], ["O", "2a", 0.6654, 0, 0.9162], ["O", "2a", 0.6946, 0, 0.32], ["O", "2a", 0.8587, 0, 0.1226], ["O", "4b", 0.0655, 0.2503, 0.1202], ["O", "4b", 0.2453, 0.2635, 0.7422], ["O", "4b", 0.404, 0.2351, 0.908], ["O", "4b", 0.4085, 0.215, 0.3521]], "relaxed_in": "r²SCAN+rVV10", "starting_structure": "a calculated one from the Alexandria database"}, "ground_state": {"method": "r²SCAN+rVV10", "program": "our DFT code", "energy_above_hull_meV_per_atom": 106, "magnetic_order": "none"}, "notes_on_the_results": {"notes": ["The remaining notes are on the crystal's structure and ground state.", "The crystal's relaxation moved far from the starting structure.", "Another structure of this formula, one from the Materials Project in space group Cm too but with its atoms arranged differently, lies 14 meV per atom below the crystal.", "The ground state's band edges weren't searched for again with spin–orbit coupling, so its gap with that may be too wide."]}, "run_times": {"this_property": ["Our DFT code, r²SCAN+rVV10 single point with Bader charges (29 atoms, 72 k-points): 44 s on 16 vCPUs (AMD EPYC)."]}}